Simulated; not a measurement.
{"formula": "Y2Mg2Ag", "space_group": "I4/mmm", "property": "electric field gradients and quadrupole couplings", "method": {"name": "r²SCAN", "program": "dft", "known_error": "In our tests on 74 crystals, 83 quadrupole couplings of various elements lay typically 10% from the measured ones, and within 25% four times in five, though small ones can be far off."}, "notes": ["The gradients are for atoms at rest. Vzz is the tensor's principal value of largest size. A coupling is the size of eQVzz/h, for the isotope's tabulated quadrupole moment Q (Stone, IAEA, INDC(NDS)-0833, 2021)."], "caution": "Some of these results are doubtful; see the notes after them.", "values": {"sites": {"Y": {"Vzz_1e21_V_per_m2": -0.7, "asymmetry": 0.0}, "Mg": {"Vzz_1e21_V_per_m2": -0.41, "asymmetry": 0.0, "Vzz_axis": "along c", "isotope": "25Mg", "quadrupole_coupling_size_MHz": 1.99, "highest_NQR_line_MHz": 0.598}, "Ag": {"Vzz_1e21_V_per_m2": 1.44, "asymmetry": 0.0}}}, "structure": {"cell": {"a": 3.613, "c": 19.429}, "sites": [["Y", "4e", 0, 0, 0.4084], ["Mg", "4e", 0, 0, 0.2068], ["Ag", "2a", 0, 0, 0]], "relaxed_in": "r²SCAN", "starting_structure": "a calculated one from the Alexandria database"}, "ground_state": {"method": "r²SCAN", "program": "dft", "energy_above_hull_meV_per_atom": 48, "magnetic_order": "none"}, "notes_on_the_results": {"notes": ["At Y and Ag, a coarser mesh of k-points may change the gradient by up to a quarter, or by 0.04 × 10²¹ V/m² where it is small."]}, "run_times": {"this_property": ["r²SCAN single point with electric field gradients, 2 runs (5 atoms): 17 s (1,600 k-points) and 28 s (3,125 k-points) on 4 vCPUs (AMD EPYC)."]}}